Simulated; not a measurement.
{"material": "amorphous Y₀.₇Tb₀.₃O₁.₀₉N₀.₂₇ on 4H-SiC", "family": "amorphous insulators on GaN and silicon carbide", "design": {"channel": "4H-SiC", "host": "Y", "guest": "Tb", "share": 0.3, "nitrogen": 0.2}, "what": "one cell of amorphous Y₀.₇Tb₀.₃O₁.₀₉N₀.₂₇", "formula": "Tb12Y29N11O45", "method": "Quenched from the melt with the learned potential PET-MAD, which also gave the vibrations, and relaxed with its cell in r²SCAN (our DFT code). The gap with vibrations is from one snapshot, so its difference from the gap at rest is noisy. A gap is at Γ. It passes over one filled level for every 20 anions, and up to as many empty ones that are spread over fewer than ten atoms. The optical permittivity is from r²SCAN in VASP.", "check_against_measurements": {"summary": "Barriers for holes were compared with 18 photoemission values from three groups, mostly of simple oxides on GaN. A change of insulator within one group's values was 0.63 eV off, against 1.03 eV for predicting no change, but among the metal oxides alone it was hardly better than predicting no change. Barriers for electrons failed the same check (1.6 eV off, no better than no change), and oxynitrides, the interface's own dipole and the other properties are unchecked.", "properties": {"barrier for holes": {"bar": "missed, with an error in a change of 0.63 eV, where 0.5 was allowed and predicting no change gives 1.03", "least_change_taken_as_resolved": "0.65 eV"}}, "failed": {"barrier for electrons": "an error in a change of 1.63 eV, against a bar of 0.50 and 1.60 for predicting no change"}}, "known_limit": "Against 12 measured cases on GaN and SiC, ten of this method's conduction edges were within about 0.8 eV, as often high as low. MgO's was about 3 eV too low, and that of an oxide of Al and Ti 1.5 eV too high. So a change in the barrier for electrons between insulators was no better than predicting none. Where our DFT code holds a lanthanide's 4f shell in the core, it uses pslibrary's PAW files with an added f projector. That projector was set by agreement with VASP, so a repeat in VASP isn't wholly independent.", "caveats": ["The learned potential treated Tb as Y. DFT has Tb with its 4f shell in the core, so the edges leave out any 4f levels.", "By our own rule, a cell is partly crystallised if its cations' strongest Bragg peak is over half a perfect crystal's. Glassy ones have 0.15 to 0.4 of it, and some lie between.", "The hybrid's gaps of these glasses can miss those of real films by about 2 eV either way. Silica's is 9.9 eV against a measured 8.9 (Afanas'ev and Stesmans, 2000), and MgO's barriers on GaN are 2.3 eV for holes and 0.1 for electrons, against a measured 1.2 and 2.8 (Supardan and colleagues, 2019)."], "quench_ps": 14.1, "partly_crystallised": true, "density_g_cm3": 5.825, "optical_permittivity_zz": 4.375, "gap_ev": {"r2scan": 2.605, "hse06": 3.321, "dielectric_dependent_pbe0": 3.881, "dielectric_dependent_pbe0_with_vibrations": 3.736}, "cations": {"Tb": {"anions_around": 5.75, "median_bond_angstrom": 2.289}, "Y": {"anions_around": 5.621, "median_bond_angstrom": 2.284}}, "largest_force_left_ev_angstrom": 0.049, "structure_from_learned_potential": {"lattice_angstrom": [[11.491, 0.0, 0.0], [0.0, 11.491, 0.0], [0.0, 0.0, 11.491]], "sites_fractional": [["O", 0.9239, 0.0066, 0.822], ["O", 0.2849, 0.4622, 0.2812], ["O", 0.0348, 0.517, 0.8434], ["N", 0.9367, 0.0907, 0.5865], ["Tb", 0.3119, 0.6466, 0.1504], ["Y", 0.5756, 0.2825, 0.8434], ["O", 0.4845, 0.0365, 0.4768], ["Tb", 0.111, 0.1298, 0.2843], ["Y", 0.3517, 0.4458, 0.4612], ["O", 0.7207, 0.9441, 0.1188], ["O", 0.303, 0.8389, 0.506], ["Tb", 0.0966, 0.2107, 0.5684], ["N", 0.4643, 0.7551, 0.2317], ["O", 0.0116, 0.2739, 0.3902], ["O", 0.4228, 0.8805, 0.726], ["Tb", 0.1252, 0.7031, 0.4267], ["Y", 0.3092, 0.2571, 0.748], ["O", 0.2408, 0.4226, 0.8117], ["Y", 0.1267, 0.3765, 0.9649], ["Y", 0.4021, 0.3756, 0.134], ["N", 0.959, 0.2622, 0.8933], ["O", 0.2939, 0.6676, 0.7739], ["Y", 0.5655, 0.9903, 0.8171], ["N", 0.4677, 0.96, 0.9893], ["Y", 0.0277, 0.6595, 0.9611], ["Y", 0.6256, 0.5494, 0.0331], ["Y", 0.3309, 0.8235, 0.8969], ["O", 0.2399, 0.3514, 0.5845], ["Tb", 0.8233, 0.8922, 0.2715], ["O", 0.9221, 0.7669, 0.8441], ["O", 0.5115, 0.4066, 0.974], ["Y", 0.9204, 0.2029, 0.0756], ["Y", 0.8309, 0.1504, 0.7417], ["Tb", 0.9622, 0.9079, 0.6648], ["Y", 0.5726, 0.8199, 0.0734], ["Y", 0.8754, 0.428, 0.7897], ["Y", 0.3933, 0.706, 0.6195], ["N", 0.1898, 0.0992, 0.7033], ["Y", 0.8536, 0.9021, 0.9665], ["N", 0.8029, 0.5488, 0.6272], ["O", 0.5004, 0.5684, 0.4833], ["Y", 0.6508, 0.9178, 0.5178], ["Y", 0.0959, 0.4184, 0.2609], ["Tb", 0.6159, 0.4911, 0.6224], ["Y", 0.1158, 0.8804, 0.1233], ["O", 0.7639, 0.5109, 0.3384], ["O", 0.789, 0.8266, 0.6265], ["O", 0.9384, 0.7568, 0.3405], ["O", 0.9582, 0.0266, 0.2925], ["O", 0.709, 0.6755, 0.1513], ["O", 0.9454, 0.7815, 0.0963], ["N", 0.7341, 0.288, 0.4722], ["O", 0.4727, 0.4052, 0.7245], ["O", 0.0236, 0.7524, 0.5756], ["O", 0.6784, 0.1304, 0.9155], ["Y", 0.855, 0.14, 0.4209], ["Tb", 0.3342, 0.0859, 0.048], ["O", 0.2093, 0.9596, 0.9644], ["O", 0.9878, 0.0272, 0.0488], ["Y", 0.5842, 0.1957, 0.5731], ["O", 0.4671, 0.6695, 0.987], ["N", 0.2043, 0.7661, 0.2612], ["O", 0.2602, 0.0193, 0.2164], ["O", 0.2487, 0.5925, 0.5344], ["Y", 0.8887, 0.6189, 0.2223], ["Y", 0.3999, 0.1486, 0.3481], ["O", 0.4819, 0.2984, 0.4253], ["O", 0.0152, 0.5218, 0.1138], ["O", 0.5616, 0.6475, 0.7128], ["O", 0.1972, 0.7336, 0.0144], ["O", 0.7568, 0.5428, 0.8991], ["O", 0.5461, 0.4788, 0.205], ["O", 0.7026, 0.7725, 0.4032], ["N", 0.4633, 0.1925, 0.1675], ["O", 0.7517, 0.2351, 0.1801], ["O", 0.0068, 0.5405, 0.3863], ["Tb", 0.0941, 0.0927, 0.8787], ["Y", 0.6299, 0.1101, 0.0985], ["O", 0.724, 0.0116, 0.3815], ["Y", 0.3447, 0.8716, 0.3223], ["N", 0.0939, 0.2652, 0.1436], ["Y", 0.7438, 0.7004, 0.7771], ["O", 0.6813, 0.0499, 0.6555], ["Y", 0.6557, 0.3457, 0.3071], ["Tb", 0.331, 0.0054, 0.6096], ["Y", 0.5935, 0.64, 0.319], ["Tb", 0.8826, 0.419, 0.4877], ["N", 0.4718, 0.1524, 0.7351], ["O", 0.7146, 0.3151, 0.7251], ["O", 0.2462, 0.2164, 0.9327], ["O", 0.2826, 0.4854, 0.0348], ["Tb", 0.3887, 0.5264, 0.8639], ["O", 0.9988, 0.3761, 0.6366], ["O", 0.2336, 0.1304, 0.4377], ["Y", 0.8521, 0.6937, 0.5054], ["Y", 0.1443, 0.5048, 0.6764], ["O", 0.6802, 0.8398, 0.8947]]}, "structure_after_r2scan": {"lattice_angstrom": [[11.361, -0.011, 0.05], [-0.011, 11.667, 0.23], [0.05, 0.23, 11.531]], "sites_fractional": [["O", 0.9201, 0.0067, 0.8207], ["O", 0.2815, 0.459, 0.2787], ["O", 0.0353, 0.5144, 0.8421], ["N", 0.9404, 0.0899, 0.5831], ["Tb", 0.3143, 0.6405, 0.1502], ["Y", 0.5793, 0.282, 0.8524], ["O", 0.4909, 0.054, 0.4906], ["Tb", 0.1126, 0.126, 0.2811], ["Y", 0.3519, 0.452, 0.4565], ["O", 0.7193, 0.9422, 0.1189], ["O", 0.319, 0.8463, 0.5033], ["Tb", 0.102, 0.2122, 0.563], ["N", 0.4623, 0.7534, 0.2309], ["O", 0.0121, 0.276, 0.3876], ["O", 0.4344, 0.881, 0.7232], ["Tb", 0.1174, 0.695, 0.4218], ["Y", 0.313, 0.2588, 0.748], ["O", 0.2436, 0.4215, 0.809], ["Y", 0.127, 0.3713, 0.962], ["Y", 0.4013, 0.3727, 0.1341], ["N", 0.9595, 0.2583, 0.8931], ["O", 0.2924, 0.6712, 0.7738], ["Y", 0.5699, 0.9942, 0.8217], ["N", 0.4641, 0.953, 0.988], ["Y", 0.0315, 0.6555, 0.9564], ["Y", 0.6255, 0.5496, 0.0372], ["Y", 0.3337, 0.8224, 0.8941], ["O", 0.244, 0.3538, 0.5813], ["Tb", 0.8179, 0.8992, 0.2769], ["O", 0.9226, 0.7681, 0.8404], ["O", 0.5161, 0.4065, 0.9788], ["Y", 0.9193, 0.1933, 0.0758], ["Y", 0.8386, 0.1543, 0.7361], ["Tb", 0.9569, 0.9054, 0.6667], ["Y", 0.5728, 0.8171, 0.0732], ["Y", 0.8747, 0.4272, 0.7916], ["Y", 0.393, 0.7072, 0.6176], ["N", 0.1948, 0.1036, 0.7021], ["Y", 0.8539, 0.8979, 0.9664], ["N", 0.8041, 0.5506, 0.6297], ["O", 0.5007, 0.5722, 0.4871], ["Y", 0.6443, 0.9255, 0.5242], ["Y", 0.0916, 0.4138, 0.2549], ["Tb", 0.6136, 0.4925, 0.6278], ["Y", 0.1172, 0.8742, 0.1153], ["O", 0.7619, 0.5154, 0.3405], ["O", 0.7817, 0.8272, 0.629], ["O", 0.9321, 0.7567, 0.3389], ["O", 0.9479, 0.0389, 0.2863], ["O", 0.7078, 0.6745, 0.1514], ["O", 0.9486, 0.7737, 0.0887], ["N", 0.7379, 0.2897, 0.4727], ["O", 0.4741, 0.4007, 0.7321], ["O", 0.0183, 0.7575, 0.5693], ["O", 0.6782, 0.1297, 0.9259], ["Y", 0.8547, 0.1447, 0.4197], ["Tb", 0.333, 0.081, 0.0444], ["O", 0.2095, 0.9555, 0.956], ["O", 0.9873, 0.0202, 0.0476], ["Y", 0.5879, 0.2028, 0.5817], ["O", 0.4689, 0.6667, 0.9905], ["N", 0.2027, 0.7593, 0.2582], ["O", 0.2468, 0.0072, 0.2061], ["O", 0.2492, 0.5947, 0.5343], ["Y", 0.8906, 0.6238, 0.2196], ["Y", 0.4075, 0.1565, 0.3552], ["O", 0.4847, 0.3063, 0.4248], ["O", 0.0123, 0.5232, 0.1111], ["O", 0.5551, 0.638, 0.7235], ["O", 0.2003, 0.7301, 0.0128], ["O", 0.7575, 0.5408, 0.9005], ["O", 0.5397, 0.4814, 0.2086], ["O", 0.6919, 0.7805, 0.4085], ["N", 0.4586, 0.1868, 0.1672], ["O", 0.75, 0.2375, 0.1821], ["O", 0.0098, 0.5384, 0.3789], ["Tb", 0.0941, 0.092, 0.8748], ["Y", 0.6312, 0.1096, 0.1087], ["O", 0.7198, 0.0174, 0.3836], ["Y", 0.3391, 0.868, 0.3144], ["N", 0.0918, 0.2633, 0.1411], ["Y", 0.7413, 0.6991, 0.7819], ["O", 0.6853, 0.0542, 0.6572], ["Y", 0.6593, 0.352, 0.309], ["Tb", 0.3353, 0.0065, 0.6102], ["Y", 0.5945, 0.6431, 0.3209], ["Tb", 0.8832, 0.4224, 0.4888], ["N", 0.4771, 0.1546, 0.7455], ["O", 0.7153, 0.315, 0.7268], ["O", 0.245, 0.2144, 0.9298], ["O", 0.282, 0.4808, 0.0323], ["Tb", 0.3921, 0.5273, 0.8622], ["O", 0.9985, 0.3722, 0.6383], ["O", 0.2374, 0.1306, 0.4338], ["Y", 0.8439, 0.7002, 0.5077], ["Y", 0.1442, 0.5001, 0.675], ["O", 0.6808, 0.8357, 0.8963]]}, "run_times": ["r²SCAN and HSE06 on the channel's crystal in our DFT code (8 atoms): 8 s on 16 vCPUs (Intel Xeon).", "melt, quench and vibrations of the glass with PET-MAD, 6 runs (97 atoms): 1,461 to 2,241 s each on 4 vCPUs (AMD EPYC).", "r²SCAN relaxation of the glass in our DFT code, 6 runs (97 atoms): 212 to 545 s each on 16 vCPUs (Intel Xeon).", "levels of the glass in our DFT code, once with HSE06 and twice with dielectric-dependent PBE0, 6 runs (97 atoms): 328 to 853 s each on 16 vCPUs (Intel Xeon).", "melt and quench of the insulator on the channel with PET-MAD, 10 runs (273 atoms): 645 to 2,312 s each on 16 vCPUs (AMD EPYC, Intel Xeon).", "r²SCAN relaxation of the stack in our DFT code, 10 runs (369 atoms): 229 to 642 s each on 16 vCPUs (Intel Xeon)."]}